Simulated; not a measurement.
{"formula": "Sc12Ni6Al", "space_group": "Im-3", "property": "a calculation that gave no result", "of": {"calculation": "magnetocrystalline anisotropy", "settings": {"functional": "r2SCAN", "self-consistent": false}}, "method": {"name": "magnetocrystalline anisotropy, for the crystal as relaxed in r²SCAN", "program": "dft"}, "caution": "The crystal's structure or ground state is in some doubt; see the notes after the results.", "structure": {"cell": {"a": 8.983}, "sites": [["Sc", "24g", 0, 0.1885, 0.2964], ["Ni", "12e", 0.1295, 0, 0.5], ["Al", "2a", 0, 0, 0]], "relaxed_in": "r²SCAN", "starting_structure": "a calculated one from the Alexandria database"}, "ground_state": {"method": "r²SCAN", "program": "dft", "energy_above_hull_meV_per_atom": 22, "magnetic_order": "ferromagnetic", "kind_of_order_is_decided_in_this_method": false}, "notes_on_the_results": {"notes": ["No orbital moments are given, since the spins' response to spin–orbit coupling could not be solved. By its cubic symmetry the crystal has no anisotropy of second order.", "The remaining notes are on the crystal's structure and ground state.", "The magnetic order is undecided, since the lowest states are too close to rank with confidence. DFT often gives a metal weak moments that the real one lacks, so this one's may not be real."]}, "run_times": {"this_calculation": ["r²SCAN single point with force-theorem magnetic anisotropy, stopped by an error (19 atoms, 5×5×5 k-mesh, spin-polarised): 49 s on 16 vCPUs (AMD EPYC)."]}}